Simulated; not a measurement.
{"formula": "FeSbSe", "space_group": "P2_1/c", "property": "point defect", "of": {"defect": "S on Se's site"}, "method": {"name": "HSE06 supercell at one k-point, with the atoms held where r²SCAN left them after a search in PBEsol, and corrected for its size", "program": "VASP 6.6.1, with our DFT code for the band gap and the permittivities, and pydefect 0.10.1 for the correction", "known_error": "This sort of defect wasn't checked systematically, but donors' levels deeper than 0.1 eV were 0.3 eV from measured ones on average, and anion vacancies' 0.5 eV."}, "notes": ["Charges from +2 to −2 were calculated, in a supercell of 72 atoms whose images lie 11.5 Å apart. There, at one mean-value k-point, away from Γ, VASP relaxed 13 defect structures with PBEsol, and then, with r²SCAN, the best at each charge that the defect held. A relaxation stops, often at its first step in the second functional, once it is predicted to gain under 4 meV more in the first or 8 meV in the second, and that gain is counted. One that runs out of steps may have up to 50 meV left. The size correction (after Kumagai and Oba) uses a static permittivity of 34 to 36 by axis.", "VASP then ran HSE06 on one of the defect's structures and on the perfect cell, with the atoms held. Those are the states that were stable in r²SCAN or might become so, and the hybrid hasn't tested any other charge. The valence-band top is the perfect cell's highest level, moved by r²SCAN's step from its k-point to the true top, and the gap of 1.2 eV is HSE06's by our DFT code. These values leave out spin–orbit coupling, which hardly changes the ground state's gap.", "An electron that might trap itself beside it wasn't sought. Only the nearest neighbours are listed, so longer bonds may be left out.", "HSE06 may make the gap of a non-magnetic compound of Fe far too wide, as it does pyrite's by over 1 eV, so levels may lie nearer one edge or both than is given."], "caution": "The crystal's structure or ground state is in some doubt; see the notes after the results.", "values": {"host_band_gap_eV": 1.17, "stable_charges": [0], "transition_levels": []}, "structure": {"cell": {"a": 6.205, "b": 6.099, "c": 6.211, "beta": 113.35}, "sites": [["Fe", "4e", 0.2096, 0.0089, 0.202], ["Sb", "4e", 0.3569, 0.638, 0.1248], ["Se", "4e", 0.1461, 0.1376, 0.8278]], "relaxed_in": "r²SCAN", "starting_structure": "a calculated one from the Materials Project"}, "ground_state": {"method": "r²SCAN", "program": "our DFT code", "energy_above_hull_meV_per_atom": 137, "magnetic_order": "none"}, "notes_on_the_results": {"notes": ["The defect is neutral at every Fermi level, with no level found in the gap. No positive state was found to be stable in the gap. No negative state was found to be stable in the gap.", "Counting from the valence-band top, the study from r²SCAN's energies, in the same gap, has no level in the gap.", "At a charge of 0, it has 3 Fe at 2.23 to 2.32 Å and 1 Sb at 2.68 Å, where Se had 3 Fe at 2.32 to 2.38 Å and 1 Sb at 2.73 Å.", "The remaining notes are on the crystal's structure and ground state.", "Without spin–orbit coupling, a narrow gap in r²SCAN of a compound of Sb, Te, Hg or Tl can be too wide as well as too narrow."]}, "run_times": {"this_property": ["Our DFT code, r²SCAN single point (12 atoms, 48 k-points): 12 s on 4 vCPUs (AMD EPYC).", "Our DFT code, HSE06 single point with band energies (12 atoms, 72 k-points, bands at 8 k-points): 4.6 min on 16 vCPUs (AMD EPYC).", "Our DFT code, HSE06 single point (12 atoms, 72 k-points): 1.9 min on 16 vCPUs (AMD EPYC).", "Our DFT code, r²SCAN single point with band energies (12 atoms, 96 k-points, bands at 4 k-points): 15 s on 4 vCPUs (AMD EPYC).", "Our DFT code, r²SCAN DFPT Γ-point phonons, permittivity and Born charges with their ground state (12 atoms, 180 k-points, further k-points of its own for the field's response): 4.6 min on 16 vCPUs (Intel Xeon).", "pydefect, finite-size charge corrections, 12 runs: 2 to 3 s each on 4 vCPUs, summing to 28 s.", "Its runs, timed or not, include those on the perfect crystal, and the semilocal search for the defect's structures."]}}